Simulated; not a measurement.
{"material": "I4/mmm VNi₃(001) on Fm-3m ZrC(100)", "family": "joints between two conductors", "design": {"substrate": "ZrC", "film": "VNi3", "fit": 1}, "method": "One abrupt interface between two stoichiometric slabs in vacuum, at 0 K, with the film strained to the substrate. Indices are on the axes of each space group's standard setting. Each crystal was relaxed beforehand in r²SCAN+rVV10 in VASP. The learned potential PET-MAD ranked its faces and endings, and with D3 chose the arrangement, and but for magnetic metals and some other magnets set the film's thinning and inner displacements and each slab's far face, which DFT holds as they are. r²SCAN+rVV10 in our DFT code (PAW, 480 eV, dipole correction) relaxed up to 6 Å on each side of the interface, and the same atoms of each slab alone, for up to three pairs of endings. The values are those of the pair with the highest work of separation less the cost of its two cuts, which is the potential's less what the bare slabs gain in DFT.", "check_against_measurements": {"summary": "The works were compared with published values for 30 pairs. The 6 pairs of solid elements, whose values rest on estimated surface energies, were 0.27 J/m² off (root mean square), but the 24 of a metal on a carbide, nitride or boride, mostly measured as liquid drops and then raised by 28% (the median by which the solid metals' calculated surface energies exceed their liquids' measured surface tensions), were 1.3 J/m² too high on average, and their differences hardly beat predicting none (1.15 against 1.26 J/m²). The work functions of 41 faces, nearly all of elements, were 0.31 eV off, and 0.11 eV too low on average. Works between other compounds, and the distance, are unchecked. About a fifth of the library was added after this comparison: most of its magnets, ordered alloys and semimetals, every crystal of over 24 atoms, and those with Pr, Nd or a noble gas.", "properties": {"work of separation": {"bar": "missed, with an error in a change of 1.18 J/m², against a bar of 0.45 and 1.44 for predicting no change", "least_change_taken_as_resolved": "1.45 J/m²"}, "contact potential": {"bar": "missed, with an error in a change of 0.41 eV, against a bar of 0.30 and 0.82 for predicting no change", "least_change_taken_as_resolved": "0.45 eV"}}}, "warnings": ["Nothing tests how far the two crystals would react in time, or whether this interface could be grown. Other faces, endings or oxygen contents can give very different values."], "substrate": {"formula": "ZrC", "space_group": "Fm-3m", "lattice_lengths_A": [4.705, 4.705, 4.705], "face": "(100)", "cells_in_the_ending": 1, "outer_planes_before_relaxing": "ZrC, ZrC at 2.4 Å", "on_the_relaxed_bare_face": "each element's outermost atom lies at a depth of 0.0 Å for C and 0.1 Å for Zr", "bare_work_function_eV": 4.05}, "film": {"formula": "VNi3", "space_group": "I4/mmm", "lattice_lengths_A": [3.484, 3.484, 7.109], "face": "(001)", "cells_in_the_ending": 1, "outer_planes_before_relaxing": "VNi, Ni₂ at 1.8 Å", "on_the_relaxed_bare_face": "each element's outermost atom lies at a depth of 0.0 Å for V and 0.1 Å for Ni", "note": "The lattice lengths are the unstrained crystal's, and the bare levels the strained film's.", "bare_work_function_eV": 4.82}, "fit": "1 cell of VNi₃(001) on 1 of ZrC(100), with [010] along [011], in 11.1 Å² and 26 atoms; the film is strained by −4.5% and −4.5% in the plane and +4.1% along its normal", "values": {"work_of_separation_J_per_m2": 4.43, "shortest_distance_across_A": 2.03, "contact_potential_eV": 0.77}, "standard_errors": {}, "definitions": {"work_of_separation_J_per_m2": "The energy to part the interface into two relaxed slabs, with the film still strained.", "shortest_distance_across_A": "The shortest distance between an atom of the substrate and one of the film.", "contact_potential_eV": "The film's work function less the substrate's, on the bare faces that join."}, "search": ["the learned potential PET-MAD, with D3's dispersion, relaxed 32 placings of 2 pairs of endings, and has a work of separation of 4.70 J/m² for this one", "ZrC ends, before relaxing and in one cell of its face, in ZrC, ZrC at 2.4 Å", "VNi₃ ends, before relaxing and in one cell of its face, in VNi, Ni₂ at 1.8 Å"], "other_endings": ["in the same DFT with VNi₃ ending in Ni₂, VNi at 1.8 Å, which ranks 0.82 J/m² behind: contact potential +0.66 eV and work of separation 3.60 J/m², with a bare work function of 4.71 eV for VNi₃ and Ni–C nearest across (its joined cell's furthest atom, of C, moved 0.21 Å)"], "bonding": "shortest distance across 2.03 Å (V–C, the film's atom first); contacts within 1.17 times their covalent radii and 0.7 Å of both atoms' shortest: V–C 9.0 per nm² at 2.03 Å, Ni–Zr 9.0 per nm² at 2.60 Å", "structure": {"cell_A": [[3.327, 0.0, 0.0], [0.0, 3.327, 0.0], [0.0, 0.0, 38.4]], "symbols": "Zr C Zr C Zr C Zr C Zr C Ni Ni V Ni Ni Ni V Ni Ni Ni V Ni Ni Ni V Ni", "substrate_atoms": 10, "positions_from_the_learned_potential_A": [[3.32, 3.33, 7.02], [1.66, 1.66, 6.94], [1.66, 1.66, 9.31], [3.32, 3.33, 9.27], [0.0, 0.0, 11.63], [1.66, 1.66, 11.63], [1.67, 1.66, 13.96], [0.0, 3.32, 13.99], [0.0, 3.32, 16.24], [1.67, 1.66, 16.4], [0.0, 1.66, 31.46], [1.67, 3.33, 31.46], [0.0, 3.33, 29.71], [1.67, 1.66, 29.7], [1.67, 3.33, 27.85], [0.0, 1.66, 27.85], [1.67, 1.66, 26.02], [0.0, 3.32, 26.02], [0.0, 1.66, 24.17], [1.67, 3.32, 24.17], [0.0, 3.32, 22.35], [1.67, 1.66, 22.32], [1.66, 3.33, 20.52], [0.0, 1.66, 20.52], [1.67, 1.66, 18.39], [0.0, 3.32, 18.84]], "relaxed_positions_A": [[3.32, 3.33, 7.02], [1.66, 1.66, 6.94], [1.66, 1.66, 9.31], [3.32, 3.33, 9.27], [0.0, 0.0, 11.63], [1.66, 1.66, 11.63], [1.66, 1.66, 13.96], [0.0, 3.33, 14.0], [0.0, 3.33, 16.27], [1.66, 1.66, 16.4], [0.0, 1.66, 31.6], [1.67, 3.33, 31.6], [0.0, 3.33, 29.85], [1.66, 1.66, 29.85], [1.66, 3.33, 27.99], [0.0, 1.66, 27.99], [1.66, 1.66, 26.16], [0.0, 3.33, 26.16], [0.0, 1.66, 24.31], [1.66, 3.33, 24.31], [0.0, 3.33, 22.44], [1.66, 1.66, 22.43], [1.66, 3.33, 20.59], [0.0, 1.66, 20.59], [1.66, 1.66, 18.43], [0.0, 3.33, 18.87]], "largest_force_eV_per_A": 0.012}, "run_times": ["structure search with the learned potential PET-MAD and D3 (26 atoms): 98 s on 16 vCPUs (AMD EPYC).", "r²SCAN+rVV10 relaxation of a slab in our DFT code, 5 runs (10 to 26 atoms): 16 to 137 s each on 16 vCPUs (AMD EPYC, Intel Xeon).", "r²SCAN+rVV10 single point of a slab in our DFT code, 5 runs (10 to 26 atoms): 21 to 40 s each on 16 vCPUs (AMD EPYC, Intel Xeon)."]}